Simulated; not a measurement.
{"formula": "C10H7NO2", "space_group": "P-1", "property": "Bader charges", "method": {"name": "r²SCAN+rVV10, with Bader's analysis of the density", "program": "our DFT code", "known_error": "In our tests on over 100 crystals, our DFT code's and VASP's mean charges of an element differed by 0.01 e in the median, and by about 0.3 e at most, in perchlorates, where our DFT code's match a calculation with all the electrons."}, "notes": ["Sites are numbered by element in the order of the structure's list, and are given only where an element's atoms differ by 0.05 e or more.", "A Bader charge is not an oxidation state: in a salt it's usually smaller, and in an alloy it also counts how the atoms share the space.", "Our own script averages the atoms' charges, and gives any maximum of the density on a bond between two like atoms of a non-metal or metalloid to those atoms."], "caution": "The crystal's structure or ground state is in some doubt; see the notes after the results.", "structure": {"cell": {"a": 5.388, "b": 7.044, "c": 10.239, "alpha": 85.42, "beta": 83.71, "gamma": 81.76}, "sites": [["C", "2i", 0.0163, 0.3319, 0.1427], ["C", "2i", 0.0418, 0.2706, 0.3781], ["C", "2i", 0.0813, 0.8244, 0.1912], ["C", "2i", 0.1342, 0.1642, 0.6119], ["C", "2i", 0.1499, 0.2551, 0.2471], ["C", "2i", 0.1775, 0.0788, 0.8145], ["C", "2i", 0.1928, 0.1833, 0.48], ["C", "2i", 0.2043, 0.632, 0.5994], ["C", "2i", 0.2268, 0.5719, 0.8334], ["C", "2i", 0.3348, 0.553, 0.7044], ["H", "2i", 0.1003, 0.3153, 0.0426], ["H", "2i", 0.2562, 0.0159, 0.9035], ["H", "2i", 0.2916, 0.619, 0.4997], ["H", "2i", 0.3389, 0.179, 0.2297], ["H", "2i", 0.3345, 0.5136, 0.9143], ["H", "2i", 0.3821, 0.1187, 0.4471], ["H", "2i", 0.5232, 0.4762, 0.6873], ["O", "2i", 0.0961, 0.7712, 0.3241], ["O", "2i", 0.2572, 0.791, 0.1091], ["N", "2i", 0.2985, 0.0736, 0.6979]], "relaxed_in": "r²SCAN+rVV10", "starting_structure": "a measured one from the Crystallography Open Database"}, "values": {"mean_charges_e": {"C": 0.29, "H": 0.09, "O": -1.17, "N": -1.21}, "charges_of_unlike_sites_e": {"C1": -0.03, "C2": 0.01, "C3": 1.54, "C4": 0.9, "C5": -0.05, "C6": 0.64, "C7": 0.04, "C8": -0.04, "C9": -0.04, "C10": -0.03, "H1": 0.06, "H2": 0.14, "H3": 0.07, "H4": 0.08, "H5": 0.07, "H6": 0.12, "H7": 0.07, "O1": -1.14, "O2": -1.21}, "mean_basin_volumes_Å3": {"C": 9.7, "H": 6.1, "O": 16.8, "N": 15.5}}, "ground_state": {"method": "r²SCAN+rVV10", "program": "our DFT code", "energy_above_hull_meV_per_atom": 269, "magnetic_order": "none"}, "notes_on_the_results": {"notes": ["The remaining notes are on the crystal's structure and ground state.", "Its volume ends 7% smaller than in the measured structure from which it began. The calculation leaves out thermal and zero-point expansion.", "In our tests on crystals of molecules, so narrow a gap in r²SCAN+rVV10 was typically 25 to 40% narrower than HSE06's, which may itself be too narrow."]}, "run_times": {"this_property": ["Our DFT code, r²SCAN+rVV10 single point with Bader charges (40 atoms, 112 k-points): 17 s on 16 vCPUs (AMD EPYC)."]}}